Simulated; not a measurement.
{"formula": "Y5Pd2Ga", "space_group": "I4/mcm", "property": "electric field gradients and quadrupole couplings", "method": {"name": "r²SCAN", "program": "dft", "known_error": "In our tests on 74 crystals, none a known magnet or with a U, 83 quadrupole couplings lay typically 10% from the measured ones, but small ones can be far off, and in four salts with nearly degenerate d orbitals Fe's Mössbauer splittings were mostly 1.6 to 3 times too large."}, "notes": ["The gradients are those of the magnetic state, whose order, uneven filling of the orbitals or slight distortion can give a site a gradient or an asymmetry that the structure's symmetry forbids."], "caution": "Some of these results are doubtful; see the notes after them.", "structure": {"cell": {"a": 7.719, "c": 13.456}, "sites": [["Y", "4c", 0, 0, 0], ["Y", "16l", 0.1615, 0.6615, 0.1441], ["Pd", "8h", 0.3674, 0.8674, 0], ["Ga", "4a", 0, 0, 0.25]], "relaxed_in": "r²SCAN", "starting_structure": "a calculated one from the Alexandria database"}, "values": {"sites": null}, "ground_state": {"method": "r²SCAN", "program": "dft", "energy_above_hull_meV_per_atom": 29, "magnetic_order": "ferromagnetic", "kind_of_order_is_decided_in_this_method": false}, "notes_on_the_results": {"notes": ["The gradients are for atoms at rest. Vzz is the tensor's principal value of largest size, in 10²¹ V/m², and η its asymmetry. C_Q is the size of eQVzz/h, for ⁶⁹Ga, which has spin 3/2 and Q = +171 mb (Stone, IAEA, INDC(NDS)-0833, 2021). A site's number counts its element's sites in the structure's order. None is given as a value, since a gradient at Ga didn't settle.", "The gradient at Ga didn't settle, since its Vzz of about −1.27 changes by 0.69 on a coarser mesh of k-points.", "Vzz at other sites: Y1 +1.29, Y2 +2.08, Pd −6.34. Vzz at Y2 is unsure, since it changes much with the k-points.", "At another element's site that isn't called unsure, a coarser mesh of k-points may change the gradient by up to a quarter, or by 0.04 × 10²¹ V/m² where it is small.", "The remaining notes are on the crystal's structure and ground state.", "The magnetic order is undecided, since a rougher run with opposed spins, which are slight within the atomic spheres, ended near or below parallel spins and wasn't followed up. DFT often gives a metal weak moments that the real one lacks, so this one's may not be real."]}, "run_times": {"this_property": ["r²SCAN single point with electric field gradients, 2 runs (16 atoms, spin-polarised): 43 s (245 k-points) and 83 s (600 k-points) on 16 vCPUs (AMD EPYC)."]}}